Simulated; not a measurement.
{"formula": "Co2FeSi", "space_group": "Fm-3m", "property": "surface energy and work function", "of": {"face": "(1 0 0)", "terminations": ["2 Co, with FeSi at 1.40 Å beneath it as cut", "FeSi, with 2 Co at 1.40 Å beneath it as cut"]}, "method": {"name": "r²SCAN on a slab", "program": "dft", "known_error": "In our r²SCAN tests on four faces of Fe and Ni, work functions were 0.25 to 1.0 eV too low, and Fe's mean surface energy matched measurement; other magnets' are untested."}, "notes": ["The slab was started in the crystal's magnetic order, and no other was tried at the face.", "The surface stress is rough: in our test on one face of a metal, it went from 0.8 to 1.9 N/m with the mesh and the thickness.", "The moments are sizes, for each element's outermost atoms, however deep those lie. Each is within a sphere whose radius is about 0.4 of its atom's shortest bond, so a change in that bond at the face changes the value by that alone.", "The cut breaks 25.5 Co–Fe (2.43 Å), 25.5 Co–Si (2.43 Å), 12.8 Co–Co (2.80 Å) and 12.8 Fe–Si (2.80 Å) bonds per nm², for the two new faces together.", "The slab's two sides differ, so its energy and stress are their means, and any pair of numbers is in the order of the terminations.", "The slab is bare and stoichiometric. A learned potential (PET-OMat) chose its cut and starting positions, from which r²SCAN relaxed it, with its middle held. A reconstruction may have been missed, and no other thickness was tried.", "The remaining notes are on the crystal's structure and ground state.", "r²SCAN can give a metal moments that are too large, or that the real one lacks, and can choose the wrong order."], "structure": {"cell": {"a": 5.6}, "sites": [["Co", "8c", 0.25, 0.25, 0.25], ["Fe", "4a", 0, 0, 0], ["Si", "4b", 0.5, 0.5, 0.5]], "relaxed_in": "r²SCAN", "starting_structure": "a calculated one from the Materials Project", "slab": {"atoms": 16, "thickness_A": 11.2, "surface_cell": {"a": 3.96, "b": 3.96, "gamma": 90.0}}}, "values": {"mean_surface_energy_J_per_m2": 2.9, "work_function_eV": [4.17, 4.02], "mean_tensile_surface_stress_averaged_over_directions_N_per_m": 3.9, "outer_atoms_move_out_from_slab_middle_A": [{"Co": -0.1}, {"Fe": 0.03, "Si": -0.06}], "moment_within_spheres_of_topmost_atoms_μB": [{"Co": 1.54, "Fe": 2.83}, {"Co": 1.52, "Fe": 3.24}], "their_moment_within_spheres_in_the_crystal_μB": [{"Co": 1.54, "Fe": 3.1}, {"Co": 1.54, "Fe": 3.1}]}, "ground_state": {"method": "r²SCAN", "program": "dft", "energy_above_hull_meV_per_atom": 0, "magnetic_order": "ferromagnetic"}, "notes_on_the_results": {"notes": ["Another cut of this face gives 2.89 J/m²."]}, "run_times": {"this_property": ["The learned potential PET-OMat, first guess at the structure, which DFT may not use (4 atoms): 7 s on 4 vCPUs (Intel Xeon).", "The learned potential PET-OMat, screening and relaxations of candidate slabs, 3 runs (at most 96 atoms): from 22 s (1 face) to 52 s (7 faces) on 16 vCPUs (Intel Xeon), summing to 96 s.", "r²SCAN relaxation in a fixed cell, 5 runs (spin-polarised, cell with vacuum): from 52 s (16 atoms, 100 k-points, 4 steps) to 5.9 min (32 atoms, 60 k-points, 5 steps) on 16 vCPUs (AMD EPYC), summing to 16 min.", "r²SCAN single point, 7 runs (spin-polarised): from 36 s (16 atoms, 196 k-points, cell with vacuum) to 7.1 min (32 atoms, 112 k-points, cell with vacuum) on 16 vCPUs, summing to 17 min.", "r²SCAN single point, 3 runs (4 atoms, spin-polarised): from 61 s (4,116 k-points) to 2.1 min (4,620 k-points) on 4 vCPUs (AMD EPYC), summing to 4.3 min.", "Together these used 9.5 vCPU-hours.", "These runs were for 5 cuts of its faces together."]}}